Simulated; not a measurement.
{"material": "amorphous C₄₂H₂₉Si₂₉ at 2.321 g/cm³", "nominal_atomic_percent": {"C": 42.0, "H": 29.0, "Si": 29.0}, "how_its_cells_were_made": "Learned potentials (NEPs) cooled 6 melts of about 124 atoms (starting temperature 3400 to 4000 K) at 7.4 to 31 K/ps, at the stated density. Of several coolings of each, the amorphous one of lowest energy was annealed by the learned potential PET-MAD. The amorphous ones were 6 from the NEP fitted to PBEsol. VASP, in r²SCAN+rVV10 without spin, then relaxed each glass's atoms at 0 K. Springs hindered gas molecules from forming while it was hot. The density is an input. So fast a quench leaves far more dangling bonds than a real film has, and the composition may really crystallise or unmix.", "cell": "Number 1 of 6. One cell's values scatter about the glass's.", "atoms_in_the_cell": {"C": 52, "H": 36, "Si": 36}, "structure": {"method": "A learned potential's quench, last relaxed in r²SCAN+rVV10 by our DFT code.", "cubic_cell_side_angstrom": 10.615, "positions_angstrom": {"C": [[7.0, 10.49, 5.0], [5.7, 0.75, 2.07], [1.01, 0.73, 3.46], [4.93, 1.3, 9.66], [4.9, 9.89, 7.67], [2.57, 5.55, 3.15], [1.89, 9.79, 6.32], [1.17, 4.16, 10.19], [8.7, 1.47, 3.17], [8.01, 3.11, 5.95], [7.21, 5.7, 3.62], [5.27, 9.11, 0.02], [3.35, 2.6, 3.04], [9.69, 9.1, 4.13], [3.85, 2.01, 6.86], [2.81, 0.3, 1.12], [1.95, 7.13, 8.4], [9.01, 4.15, 0.6], [3.97, 4.03, 8.99], [0.14, 6.22, 1.41], [7.8, 0.45, 8.05], [0.32, 3.49, 2.98], [9.55, 9.05, 7.32], [10.01, 0.9, 6.01], [1.88, 9.65, 0.85], [7.69, 2.01, 0.33], [2.14, 3.66, 0.58], [5.78, 8.45, 3.38], [3.8, 10.58, 4.25], [0.02, 1.39, 0.64], [5.36, 2.19, 7.0], [9.6, 2.84, 8.55], [1.77, 1.66, 9.04], [1.38, 8.64, 2.01], [5.25, 8.86, 6.89], [8.6, 4.53, 6.35], [9.76, 5.92, 8.82], [5.75, 4.96, 6.4], [7.74, 7.56, 5.53], [7.02, 4.35, 9.1], [8.49, 4.85, 3.47], [4.02, 5.56, 3.74], [1.12, 0.24, 8.81], [3.44, 6.38, 0.63], [0.32, 3.41, 4.45], [6.12, 3.16, 3.87], [1.07, 4.38, 7.17], [9.03, 8.29, 3.03], [0.12, 6.58, 5.85], [9.81, 8.86, 10.59], [5.45, 4.01, 1.27], [8.09, 9.58, 7.64]], "H": [[3.94, 4.92, 4.62], [2.18, 6.61, 9.33], [9.08, 6.76, 8.94], [2.46, 9.06, 6.91], [8.12, 0.59, 9.09], [10.2, 8.19, 9.82], [3.46, 9.54, 4.33], [1.89, 5.62, 4.01], [3.56, 7.02, 10.38], [4.81, 5.43, 6.11], [5.24, 8.08, 2.51], [4.59, 8.0, 6.73], [8.76, 9.04, 10.38], [3.38, 2.92, 6.45], [3.47, 2.78, 4.11], [2.41, 9.01, 0.14], [5.22, 8.06, 4.24], [6.28, 9.29, 10.25], [9.18, 5.22, 4.24], [4.7, 8.67, 9.82], [6.7, 0.75, 5.6], [2.06, 4.41, 6.71], [5.47, 2.16, 10.08], [9.81, 8.32, 8.09], [3.23, 4.66, 8.48], [3.93, 9.86, 8.18], [8.04, 10.11, 1.47], [5.37, 8.37, 0.8], [1.73, 9.26, 5.36], [1.08, 6.85, 5.4], [1.95, 10.13, 8.76], [1.67, 8.15, 8.65], [2.86, 7.15, 7.8], [4.26, 6.67, 1.3], [4.24, 6.55, 4.14], [7.73, 8.95, 8.47]], "Si": [[8.01, 3.03, 4.01], [8.64, 4.48, 8.26], [4.66, 0.18, 0.55], [9.77, 4.73, 2.16], [7.27, 5.77, 5.68], [2.11, 3.85, 2.44], [3.52, 2.17, 8.7], [7.44, 7.56, 3.66], [5.15, 2.49, 2.47], [1.84, 1.82, 0.29], [10.42, 4.66, 5.76], [7.12, 3.79, 0.21], [6.13, 3.22, 5.72], [10.41, 1.74, 2.45], [3.89, 4.53, 0.21], [5.61, 10.31, 3.67], [10.38, 5.29, 10.46], [9.35, 2.47, 10.38], [2.79, 0.84, 2.92], [9.52, 7.99, 5.73], [0.81, 3.21, 8.6], [0.28, 10.32, 7.15], [0.82, 1.71, 5.09], [6.96, 9.06, 6.23], [8.83, 0.21, 4.58], [7.53, 0.88, 1.71], [5.92, 0.81, 8.12], [0.34, 10.32, 10.5], [8.83, 1.83, 7.14], [10.15, 7.96, 1.59], [1.94, 6.72, 1.81], [0.68, 9.59, 3.41], [2.93, 0.71, 5.8], [0.59, 6.14, 7.65], [5.68, 4.83, 3.03], [5.61, 4.09, 8.07]]}}, "density": {"method": "It's an input.", "g_per_cm3": 2.32}, "pressure": {"method": "The static pressure at that density, in r²SCAN+rVV10 by our DFT code.", "known_error": "It was within 1.5 GPa of VASP's in 19 films. It depends on the quench, and isn't a prediction of a deposited film's stress.", "gpa": -0.2}, "thermal_conductivity": {"method": "Calculated by the harmonic theory of Allen and Feldman, in r²SCAN+rVV10 without spin, by our plane-wave PAW DFT code. That relaxed the cell's atoms again at its volume, to 0.003 eV/Å, and found its force constants by perturbation theory, at 500 eV and the k-point (¼, ¼, ¼). They were interpolated to 4×4×4 wavevectors. The long-ranged forces of the Born charges are left out in this cell, where the filled and empty levels at that k-point, which may be a defect's, lie within 0.5 eV, and the levels there are smeared by 0.05 eV. A mode's diffusivity sums its couplings to the others by the heat flux, and we gave that sum's delta function a Gaussian's standard deviation of 1.9 meV, which is four spacings of the lower half of the modes. The modes have Bose–Einstein statistics, and the structure is frozen at every temperature. Anharmonicity, the long free paths of sound waves, any electrons' heat and a film's interfaces are left out.", "known_error": "It failed its check, and can read far too low. For 17 films of silicon nitride, silicon and carbon at room temperature, it gave a median 0.7 of the measured value, and 0.4 to 1.0 for eight in ten. It told them apart no better than one constant does. Hydrogenated silicon came out at a third of the measured value, and a bulk diamond-like carbon at under a tenth. Three carbon films read 0.8 to 1.5 at room temperature, and 0.4 to 0.9 at 100 K.", "cautions": ["Some of these results are doubtful; see the notes after them."], "at_300_k_w_per_m_k": 0.98, "along_x_y_and_z_at_300_k_w_per_m_k": [1.03, 0.852, 1.05], "by_temperature_w_per_m_k": {"100 K": 0.409, "150 K": 0.632, "200 K": 0.79, "250 K": 0.901, "300 K": 0.98, "400 K": 1.08, "500 K": 1.14, "600 K": 1.17}, "notes_on_the_results": {"cautions": ["In this cell, halving or doubling the Gaussian changes the value at 100 K by 20%."]}}, "run_times": ["r²SCAN+rVV10 relaxation, perturbation theory and Allen–Feldman sums in our DFT code (124 atoms): 534 s on 16 vCPUs (AMD EPYC)."]}